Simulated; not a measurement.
{"series": "X–H + HCl → X–Cl + H₂ (X is the site's own atom), at the dangling bond that H106 leaves in a stack of SiO₂ on Si(001) (model 3), and in stacks of the same bonding, by the channel's share of Ge", "what_changes": "the channel's share of Ge", "about": "These values are gathered from the members' own records, and the series may have further members that aren't given here. A pair of members is compared in the methods that have both. The methods disagree on it if two put it in opposite orders, each by more than any stated margin, and it's otherwise too close to tell if one is within that margin. Signs are counted likewise. A percentage is null where the mean size is within the margin. Agreement between methods doesn't show that they're right.", "quantities": [{"quantity": "the barrier from the start, in eV", "methods_and_checks": [{"for": ["0%: a dangling bond on Si, backed by three Si (a centre of the Pb family), with Si"], "about": "Plane-wave PAW DFT, with waves that fade out about a cutoff of 510 eV and end at 561, the one k-point (¼, ¼, ¼) and 0.01 eV of Gaussian smearing. A learned potential proposed each route, and r²SCAN and HSE06 each relaxed its ends and its elastic band, unless a member's note says otherwise. The other hybrids are single points on HSE06's path, and the other functionals on r²SCAN's. Each member has its own lowest route, so the partner atoms can differ, as well as what the series changes. A route has a start and an end. Each is this route's own local minimum, with the reactants or the products side by side, and their lowest form can lie well under it. A site alone was relaxed once from the clean stack's structure, with no search for lower forms. Against 10 measured activation energies of H₂'s reaction with dangling bonds and of the H's loss, with zero-point terms, HSE06 was 0.35 eV off on average (16% of their size). That missed our marks, but beat predicting no change between like cases. The others' mean misses were: HISS 0.36 eV (17%), r²SCAN 0.39 eV (18%). At the Si and Ge of a channel, its barriers counted from H₂ in the gas were on average 0.33 eV too low (21%), and its energies to free an H atom 0.48 eV too high (18%). Some of the measured barriers count from H₂ dissolved in the oxide, which could move that first error by 0.1 eV (6%) either way. Those are all in Si, SiGe, SiC or SiO₂, and no other material's, passivant's or step's energy was checked. On SiO₂ on Si(001) (model 3): The disorder of so small a cell leaves a built-in field of about 0.5 V/nm in the film, in HSE06, which shifts its levels with depth."}, {"for": ["25%: a dangling bond on Si, backed by two Si and one Ge (a centre of the Pb family), with Si₀.₇₅Ge₀.₂₅"], "about": "Plane-wave PAW DFT, with waves that fade out about a cutoff of 510 eV and end at 561, the one k-point (¼, ¼, ¼) and 0.01 eV of Gaussian smearing. A learned potential proposed each route, and r²SCAN and HSE06 each relaxed its ends and its elastic band, unless a member's note says otherwise. The other hybrids are single points on HSE06's path, and the other functionals on r²SCAN's. Each member has its own lowest route, so the partner atoms can differ, as well as what the series changes. A route has a start and an end. Each is this route's own local minimum, with the reactants or the products side by side, and their lowest form can lie well under it. A site alone was relaxed once from the clean stack's structure, with no search for lower forms. Against 10 measured activation energies of H₂'s reaction with dangling bonds and of the H's loss, with zero-point terms, HSE06 was 0.35 eV off on average (16% of their size). That missed our marks, but beat predicting no change between like cases. The others' mean misses were: HISS 0.36 eV (17%), r²SCAN 0.39 eV (18%). At the Si and Ge of a channel, its barriers counted from H₂ in the gas were on average 0.33 eV too low (21%), and its energies to free an H atom 0.48 eV too high (18%). Some of the measured barriers count from H₂ dissolved in the oxide, which could move that first error by 0.1 eV (6%) either way. Those are all in Si, SiGe, SiC or SiO₂, and no other material's, passivant's or step's energy was checked. On SiO₂ on strained Si₀.₇₅Ge₀.₂₅(001): The disorder of so small a cell leaves a built-in field of about 0.5 V/nm in the film, in HSE06, which shifts its levels with depth. The alloy's order has two planes of pure Si and two of half Ge in turn, which a trend with depth will follow. The three planes beside interface 2 have no Ge."}], "members": [{"member": "0%: a dangling bond on Si, backed by three Si (a centre of the Pb family), with Si", "HSE06": 0.95, "HISS": 1.09, "r²SCAN": 0.87, "r²SCAN+rVV10": 0.87, "RPBE": 0.81}, {"member": "25%: a dangling bond on Si, backed by two Si and one Ge (a centre of the Pb family), with Si₀.₇₅Ge₀.₂₅", "HSE06": 0.95, "HISS": 1.08, "r²SCAN": 0.86, "r²SCAN+rVV10": 0.86, "RPBE": 0.81}], "agreement": {"margin": 0.05, "all methods": {"on_each_member's_sign": {"agree": 2, "disagree": 0}, "on_each_pair's_order": {"agree": 0, "disagree": 0, "too_close_to_tell": 1}}, "HISS against HSE06": {"on_each_member's_sign": {"agree": 2, "disagree": 0}, "on_each_pair's_order": {"agree": 0, "disagree": 0, "too_close_to_tell": 1}, "mean_difference": 0.135, "mean_absolute_difference_as_percent_of_the_mean_size": 14.2, "mean_absolute_difference_in_changes_between_members_as_percent_of_their_mean_size": null}, "r²SCAN against HSE06": {"on_each_member's_sign": {"agree": 2, "disagree": 0}, "on_each_pair's_order": {"agree": 0, "disagree": 0, "too_close_to_tell": 1}, "mean_difference": -0.085, "mean_absolute_difference_as_percent_of_the_mean_size": 8.9, "mean_absolute_difference_in_changes_between_members_as_percent_of_their_mean_size": null}, "r²SCAN+rVV10 against HSE06": {"on_each_member's_sign": {"agree": 2, "disagree": 0}, "on_each_pair's_order": {"agree": 0, "disagree": 0, "too_close_to_tell": 1}, "mean_difference": -0.085, "mean_absolute_difference_as_percent_of_the_mean_size": 8.9, "mean_absolute_difference_in_changes_between_members_as_percent_of_their_mean_size": null}, "RPBE against HSE06": {"on_each_member's_sign": {"agree": 2, "disagree": 0}, "on_each_pair's_order": {"agree": 0, "disagree": 0, "too_close_to_tell": 1}, "mean_difference": -0.14, "mean_absolute_difference_as_percent_of_the_mean_size": 14.7, "mean_absolute_difference_in_changes_between_members_as_percent_of_their_mean_size": null}}}, {"quantity": "the reverse barrier, in eV", "methods_and_checks": [{"for": ["0%: a dangling bond on Si, backed by three Si (a centre of the Pb family), with Si"], "about": "Plane-wave PAW DFT, with waves that fade out about a cutoff of 510 eV and end at 561, the one k-point (¼, ¼, ¼) and 0.01 eV of Gaussian smearing. A learned potential proposed each route, and r²SCAN and HSE06 each relaxed its ends and its elastic band, unless a member's note says otherwise. The other hybrids are single points on HSE06's path, and the other functionals on r²SCAN's. Each member has its own lowest route, so the partner atoms can differ, as well as what the series changes. A route has a start and an end. Each is this route's own local minimum, with the reactants or the products side by side, and their lowest form can lie well under it. A site alone was relaxed once from the clean stack's structure, with no search for lower forms. Against 10 measured activation energies of H₂'s reaction with dangling bonds and of the H's loss, with zero-point terms, HSE06 was 0.35 eV off on average (16% of their size). That missed our marks, but beat predicting no change between like cases. The others' mean misses were: HISS 0.36 eV (17%), r²SCAN 0.39 eV (18%). At the Si and Ge of a channel, its barriers counted from H₂ in the gas were on average 0.33 eV too low (21%), and its energies to free an H atom 0.48 eV too high (18%). Some of the measured barriers count from H₂ dissolved in the oxide, which could move that first error by 0.1 eV (6%) either way. Those are all in Si, SiGe, SiC or SiO₂, and no other material's, passivant's or step's energy was checked. On SiO₂ on Si(001) (model 3): The disorder of so small a cell leaves a built-in field of about 0.5 V/nm in the film, in HSE06, which shifts its levels with depth."}, {"for": ["25%: a dangling bond on Si, backed by two Si and one Ge (a centre of the Pb family), with Si₀.₇₅Ge₀.₂₅"], "about": "Plane-wave PAW DFT, with waves that fade out about a cutoff of 510 eV and end at 561, the one k-point (¼, ¼, ¼) and 0.01 eV of Gaussian smearing. A learned potential proposed each route, and r²SCAN and HSE06 each relaxed its ends and its elastic band, unless a member's note says otherwise. The other hybrids are single points on HSE06's path, and the other functionals on r²SCAN's. Each member has its own lowest route, so the partner atoms can differ, as well as what the series changes. A route has a start and an end. Each is this route's own local minimum, with the reactants or the products side by side, and their lowest form can lie well under it. A site alone was relaxed once from the clean stack's structure, with no search for lower forms. Against 10 measured activation energies of H₂'s reaction with dangling bonds and of the H's loss, with zero-point terms, HSE06 was 0.35 eV off on average (16% of their size). That missed our marks, but beat predicting no change between like cases. The others' mean misses were: HISS 0.36 eV (17%), r²SCAN 0.39 eV (18%). At the Si and Ge of a channel, its barriers counted from H₂ in the gas were on average 0.33 eV too low (21%), and its energies to free an H atom 0.48 eV too high (18%). Some of the measured barriers count from H₂ dissolved in the oxide, which could move that first error by 0.1 eV (6%) either way. Those are all in Si, SiGe, SiC or SiO₂, and no other material's, passivant's or step's energy was checked. On SiO₂ on strained Si₀.₇₅Ge₀.₂₅(001): The disorder of so small a cell leaves a built-in field of about 0.5 V/nm in the film, in HSE06, which shifts its levels with depth. The alloy's order has two planes of pure Si and two of half Ge in turn, which a trend with depth will follow. The three planes beside interface 2 have no Ge."}], "members": [{"member": "0%: a dangling bond on Si, backed by three Si (a centre of the Pb family), with Si", "HSE06": 1.68, "HISS": 1.83, "r²SCAN": 1.68, "r²SCAN+rVV10": 1.68, "RPBE": 1.59}, {"member": "25%: a dangling bond on Si, backed by two Si and one Ge (a centre of the Pb family), with Si₀.₇₅Ge₀.₂₅", "HSE06": 1.72, "HISS": 1.86, "r²SCAN": 1.72, "r²SCAN+rVV10": 1.72, "RPBE": 1.65}], "agreement": {"margin": 0.05, "all methods": {"on_each_member's_sign": {"agree": 2, "disagree": 0}, "on_each_pair's_order": {"agree": 0, "disagree": 0, "too_close_to_tell": 1}}, "HISS against HSE06": {"on_each_member's_sign": {"agree": 2, "disagree": 0}, "on_each_pair's_order": {"agree": 0, "disagree": 0, "too_close_to_tell": 1}, "mean_difference": 0.145, "mean_absolute_difference_as_percent_of_the_mean_size": 8.5, "mean_absolute_difference_in_changes_between_members_as_percent_of_their_mean_size": null}, "r²SCAN against HSE06": {"on_each_member's_sign": {"agree": 2, "disagree": 0}, "on_each_pair's_order": {"agree": 0, "disagree": 0, "too_close_to_tell": 1}, "mean_difference": 0.0, "mean_absolute_difference_as_percent_of_the_mean_size": 0.0, "mean_absolute_difference_in_changes_between_members_as_percent_of_their_mean_size": null}, "r²SCAN+rVV10 against HSE06": {"on_each_member's_sign": {"agree": 2, "disagree": 0}, "on_each_pair's_order": {"agree": 0, "disagree": 0, "too_close_to_tell": 1}, "mean_difference": 0.0, "mean_absolute_difference_as_percent_of_the_mean_size": 0.0, "mean_absolute_difference_in_changes_between_members_as_percent_of_their_mean_size": null}, "RPBE against HSE06": {"on_each_member's_sign": {"agree": 2, "disagree": 0}, "on_each_pair's_order": {"agree": 0, "disagree": 0, "too_close_to_tell": 1}, "mean_difference": -0.08, "mean_absolute_difference_as_percent_of_the_mean_size": 4.7, "mean_absolute_difference_in_changes_between_members_as_percent_of_their_mean_size": null}}}, {"quantity": "the reaction energy, in eV", "methods_and_checks": [{"for": ["0%: a dangling bond on Si, backed by three Si (a centre of the Pb family), with Si"], "about": "Plane-wave PAW DFT, with waves that fade out about a cutoff of 510 eV and end at 561, the one k-point (¼, ¼, ¼) and 0.01 eV of Gaussian smearing. A learned potential proposed each route, and r²SCAN and HSE06 each relaxed its ends and its elastic band, unless a member's note says otherwise. The other hybrids are single points on HSE06's path, and the other functionals on r²SCAN's. Each member has its own lowest route, so the partner atoms can differ, as well as what the series changes. A route has a start and an end. Each is this route's own local minimum, with the reactants or the products side by side, and their lowest form can lie well under it. A site alone was relaxed once from the clean stack's structure, with no search for lower forms. Against 10 measured activation energies of H₂'s reaction with dangling bonds and of the H's loss, with zero-point terms, HSE06 was 0.35 eV off on average (16% of their size). That missed our marks, but beat predicting no change between like cases. The others' mean misses were: HISS 0.36 eV (17%), r²SCAN 0.39 eV (18%). At the Si and Ge of a channel, its barriers counted from H₂ in the gas were on average 0.33 eV too low (21%), and its energies to free an H atom 0.48 eV too high (18%). Some of the measured barriers count from H₂ dissolved in the oxide, which could move that first error by 0.1 eV (6%) either way. Those are all in Si, SiGe, SiC or SiO₂, and no other material's, passivant's or step's energy was checked. On SiO₂ on Si(001) (model 3): The disorder of so small a cell leaves a built-in field of about 0.5 V/nm in the film, in HSE06, which shifts its levels with depth."}, {"for": ["25%: a dangling bond on Si, backed by two Si and one Ge (a centre of the Pb family), with Si₀.₇₅Ge₀.₂₅"], "about": "Plane-wave PAW DFT, with waves that fade out about a cutoff of 510 eV and end at 561, the one k-point (¼, ¼, ¼) and 0.01 eV of Gaussian smearing. A learned potential proposed each route, and r²SCAN and HSE06 each relaxed its ends and its elastic band, unless a member's note says otherwise. The other hybrids are single points on HSE06's path, and the other functionals on r²SCAN's. Each member has its own lowest route, so the partner atoms can differ, as well as what the series changes. A route has a start and an end. Each is this route's own local minimum, with the reactants or the products side by side, and their lowest form can lie well under it. A site alone was relaxed once from the clean stack's structure, with no search for lower forms. Against 10 measured activation energies of H₂'s reaction with dangling bonds and of the H's loss, with zero-point terms, HSE06 was 0.35 eV off on average (16% of their size). That missed our marks, but beat predicting no change between like cases. The others' mean misses were: HISS 0.36 eV (17%), r²SCAN 0.39 eV (18%). At the Si and Ge of a channel, its barriers counted from H₂ in the gas were on average 0.33 eV too low (21%), and its energies to free an H atom 0.48 eV too high (18%). Some of the measured barriers count from H₂ dissolved in the oxide, which could move that first error by 0.1 eV (6%) either way. Those are all in Si, SiGe, SiC or SiO₂, and no other material's, passivant's or step's energy was checked. On SiO₂ on strained Si₀.₇₅Ge₀.₂₅(001): The disorder of so small a cell leaves a built-in field of about 0.5 V/nm in the film, in HSE06, which shifts its levels with depth. The alloy's order has two planes of pure Si and two of half Ge in turn, which a trend with depth will follow. The three planes beside interface 2 have no Ge."}], "members": [{"member": "0%: a dangling bond on Si, backed by three Si (a centre of the Pb family), with Si", "HSE06": -0.73, "HISS": -0.74, "r²SCAN": -0.81, "r²SCAN+rVV10": -0.81, "RPBE": -0.77}, {"member": "25%: a dangling bond on Si, backed by two Si and one Ge (a centre of the Pb family), with Si₀.₇₅Ge₀.₂₅", "HSE06": -0.78, "HISS": -0.77, "r²SCAN": -0.85, "r²SCAN+rVV10": -0.86, "RPBE": -0.84}], "agreement": {"margin": 0.05, "all methods": {"on_each_member's_sign": {"agree": 2, "disagree": 0}, "on_each_pair's_order": {"agree": 0, "disagree": 0, "too_close_to_tell": 1}}, "HISS against HSE06": {"on_each_member's_sign": {"agree": 2, "disagree": 0}, "on_each_pair's_order": {"agree": 0, "disagree": 0, "too_close_to_tell": 1}, "mean_difference": 0.0, "mean_absolute_difference_as_percent_of_the_mean_size": 1.3, "mean_absolute_difference_in_changes_between_members_as_percent_of_their_mean_size": 40.0}, "r²SCAN against HSE06": {"on_each_member's_sign": {"agree": 2, "disagree": 0}, "on_each_pair's_order": {"agree": 0, "disagree": 0, "too_close_to_tell": 1}, "mean_difference": -0.075, "mean_absolute_difference_as_percent_of_the_mean_size": 9.9, "mean_absolute_difference_in_changes_between_members_as_percent_of_their_mean_size": 20.0}, "r²SCAN+rVV10 against HSE06": {"on_each_member's_sign": {"agree": 2, "disagree": 0}, "on_each_pair's_order": {"agree": 0, "disagree": 0, "too_close_to_tell": 1}, "mean_difference": -0.08, "mean_absolute_difference_as_percent_of_the_mean_size": 10.6, "mean_absolute_difference_in_changes_between_members_as_percent_of_their_mean_size": 0.0}, "RPBE against HSE06": {"on_each_member's_sign": {"agree": 2, "disagree": 0}, "on_each_pair's_order": {"agree": 0, "disagree": 0, "too_close_to_tell": 1}, "mean_difference": -0.05, "mean_absolute_difference_as_percent_of_the_mean_size": 6.6, "mean_absolute_difference_in_changes_between_members_as_percent_of_their_mean_size": 40.0}}}, {"quantity": "the top's height over the separated reactants, with the site neutral, any molecule in the gas and any carrier at the band edge of the material that each member names, in eV", "methods_and_checks": [{"for": ["0%: a dangling bond on Si, backed by three Si (a centre of the Pb family), with Si"], "about": "Plane-wave PAW DFT, with waves that fade out about a cutoff of 510 eV and end at 561, the one k-point (¼, ¼, ¼) and 0.01 eV of Gaussian smearing. A learned potential proposed each route, and r²SCAN and HSE06 each relaxed its ends and its elastic band, unless a member's note says otherwise. The other hybrids are single points on HSE06's path, and the other functionals on r²SCAN's. Each member has its own lowest route, so the partner atoms can differ, as well as what the series changes. A route has a start and an end. Each is this route's own local minimum, with the reactants or the products side by side, and their lowest form can lie well under it. A site alone was relaxed once from the clean stack's structure, with no search for lower forms. Against 10 measured activation energies of H₂'s reaction with dangling bonds and of the H's loss, with zero-point terms, HSE06 was 0.35 eV off on average (16% of their size). That missed our marks, but beat predicting no change between like cases. The others' mean misses were: HISS 0.36 eV (17%), r²SCAN 0.39 eV (18%). At the Si and Ge of a channel, its barriers counted from H₂ in the gas were on average 0.33 eV too low (21%), and its energies to free an H atom 0.48 eV too high (18%). Some of the measured barriers count from H₂ dissolved in the oxide, which could move that first error by 0.1 eV (6%) either way. Those are all in Si, SiGe, SiC or SiO₂, and no other material's, passivant's or step's energy was checked. On SiO₂ on Si(001) (model 3): The disorder of so small a cell leaves a built-in field of about 0.5 V/nm in the film, in HSE06, which shifts its levels with depth."}, {"for": ["25%: a dangling bond on Si, backed by two Si and one Ge (a centre of the Pb family), with Si₀.₇₅Ge₀.₂₅"], "about": "Plane-wave PAW DFT, with waves that fade out about a cutoff of 510 eV and end at 561, the one k-point (¼, ¼, ¼) and 0.01 eV of Gaussian smearing. A learned potential proposed each route, and r²SCAN and HSE06 each relaxed its ends and its elastic band, unless a member's note says otherwise. The other hybrids are single points on HSE06's path, and the other functionals on r²SCAN's. Each member has its own lowest route, so the partner atoms can differ, as well as what the series changes. A route has a start and an end. Each is this route's own local minimum, with the reactants or the products side by side, and their lowest form can lie well under it. A site alone was relaxed once from the clean stack's structure, with no search for lower forms. Against 10 measured activation energies of H₂'s reaction with dangling bonds and of the H's loss, with zero-point terms, HSE06 was 0.35 eV off on average (16% of their size). That missed our marks, but beat predicting no change between like cases. The others' mean misses were: HISS 0.36 eV (17%), r²SCAN 0.39 eV (18%). At the Si and Ge of a channel, its barriers counted from H₂ in the gas were on average 0.33 eV too low (21%), and its energies to free an H atom 0.48 eV too high (18%). Some of the measured barriers count from H₂ dissolved in the oxide, which could move that first error by 0.1 eV (6%) either way. Those are all in Si, SiGe, SiC or SiO₂, and no other material's, passivant's or step's energy was checked. On SiO₂ on strained Si₀.₇₅Ge₀.₂₅(001): The disorder of so small a cell leaves a built-in field of about 0.5 V/nm in the film, in HSE06, which shifts its levels with depth. The alloy's order has two planes of pure Si and two of half Ge in turn, which a trend with depth will follow. The three planes beside interface 2 have no Ge."}], "members": [{"member": "0%: a dangling bond on Si, backed by three Si (a centre of the Pb family), with Si", "HSE06": 1.71, "HISS": 1.77, "r²SCAN": 1.38, "r²SCAN+rVV10": 1.09, "RPBE": 2.09}, {"member": "25%: a dangling bond on Si, backed by two Si and one Ge (a centre of the Pb family), with Si₀.₇₅Ge₀.₂₅", "HSE06": 1.71, "HISS": 1.77, "r²SCAN": 1.38, "r²SCAN+rVV10": 1.09, "RPBE": 2.11}], "agreement": {"margin": 0.05, "all methods": {"on_each_member's_sign": {"agree": 2, "disagree": 0}, "on_each_pair's_order": {"agree": 0, "disagree": 0, "too_close_to_tell": 1}}, "HISS against HSE06": {"on_each_member's_sign": {"agree": 2, "disagree": 0}, "on_each_pair's_order": {"agree": 0, "disagree": 0, "too_close_to_tell": 1}, "mean_difference": 0.06, "mean_absolute_difference_as_percent_of_the_mean_size": 3.5, "mean_absolute_difference_in_changes_between_members_as_percent_of_their_mean_size": null}, "r²SCAN against HSE06": {"on_each_member's_sign": {"agree": 2, "disagree": 0}, "on_each_pair's_order": {"agree": 0, "disagree": 0, "too_close_to_tell": 1}, "mean_difference": -0.33, "mean_absolute_difference_as_percent_of_the_mean_size": 19.3, "mean_absolute_difference_in_changes_between_members_as_percent_of_their_mean_size": null}, "r²SCAN+rVV10 against HSE06": {"on_each_member's_sign": {"agree": 2, "disagree": 0}, "on_each_pair's_order": {"agree": 0, "disagree": 0, "too_close_to_tell": 1}, "mean_difference": -0.62, "mean_absolute_difference_as_percent_of_the_mean_size": 36.3, "mean_absolute_difference_in_changes_between_members_as_percent_of_their_mean_size": null}, "RPBE against HSE06": {"on_each_member's_sign": {"agree": 2, "disagree": 0}, "on_each_pair's_order": {"agree": 0, "disagree": 0, "too_close_to_tell": 1}, "mean_difference": 0.39, "mean_absolute_difference_as_percent_of_the_mean_size": 22.8, "mean_absolute_difference_in_changes_between_members_as_percent_of_their_mean_size": null}}}, {"quantity": "the reaction energy between the separated reactants and products, in eV", "methods_and_checks": [{"for": ["0%: a dangling bond on Si, backed by three Si (a centre of the Pb family), with Si"], "about": "Plane-wave PAW DFT, with waves that fade out about a cutoff of 510 eV and end at 561, the one k-point (¼, ¼, ¼) and 0.01 eV of Gaussian smearing. A learned potential proposed each route, and r²SCAN and HSE06 each relaxed its ends and its elastic band, unless a member's note says otherwise. The other hybrids are single points on HSE06's path, and the other functionals on r²SCAN's. Each member has its own lowest route, so the partner atoms can differ, as well as what the series changes. A route has a start and an end. Each is this route's own local minimum, with the reactants or the products side by side, and their lowest form can lie well under it. A site alone was relaxed once from the clean stack's structure, with no search for lower forms. Against 10 measured activation energies of H₂'s reaction with dangling bonds and of the H's loss, with zero-point terms, HSE06 was 0.35 eV off on average (16% of their size). That missed our marks, but beat predicting no change between like cases. The others' mean misses were: HISS 0.36 eV (17%), r²SCAN 0.39 eV (18%). At the Si and Ge of a channel, its barriers counted from H₂ in the gas were on average 0.33 eV too low (21%), and its energies to free an H atom 0.48 eV too high (18%). Some of the measured barriers count from H₂ dissolved in the oxide, which could move that first error by 0.1 eV (6%) either way. Those are all in Si, SiGe, SiC or SiO₂, and no other material's, passivant's or step's energy was checked. On SiO₂ on Si(001) (model 3): The disorder of so small a cell leaves a built-in field of about 0.5 V/nm in the film, in HSE06, which shifts its levels with depth."}, {"for": ["25%: a dangling bond on Si, backed by two Si and one Ge (a centre of the Pb family), with Si₀.₇₅Ge₀.₂₅"], "about": "Plane-wave PAW DFT, with waves that fade out about a cutoff of 510 eV and end at 561, the one k-point (¼, ¼, ¼) and 0.01 eV of Gaussian smearing. A learned potential proposed each route, and r²SCAN and HSE06 each relaxed its ends and its elastic band, unless a member's note says otherwise. The other hybrids are single points on HSE06's path, and the other functionals on r²SCAN's. Each member has its own lowest route, so the partner atoms can differ, as well as what the series changes. A route has a start and an end. Each is this route's own local minimum, with the reactants or the products side by side, and their lowest form can lie well under it. A site alone was relaxed once from the clean stack's structure, with no search for lower forms. Against 10 measured activation energies of H₂'s reaction with dangling bonds and of the H's loss, with zero-point terms, HSE06 was 0.35 eV off on average (16% of their size). That missed our marks, but beat predicting no change between like cases. The others' mean misses were: HISS 0.36 eV (17%), r²SCAN 0.39 eV (18%). At the Si and Ge of a channel, its barriers counted from H₂ in the gas were on average 0.33 eV too low (21%), and its energies to free an H atom 0.48 eV too high (18%). Some of the measured barriers count from H₂ dissolved in the oxide, which could move that first error by 0.1 eV (6%) either way. Those are all in Si, SiGe, SiC or SiO₂, and no other material's, passivant's or step's energy was checked. On SiO₂ on strained Si₀.₇₅Ge₀.₂₅(001): The disorder of so small a cell leaves a built-in field of about 0.5 V/nm in the film, in HSE06, which shifts its levels with depth. The alloy's order has two planes of pure Si and two of half Ge in turn, which a trend with depth will follow. The three planes beside interface 2 have no Ge."}], "members": [{"member": "0%: a dangling bond on Si, backed by three Si (a centre of the Pb family), with Si", "HSE06": -0.36, "HISS": -0.4, "r²SCAN": -0.59, "r²SCAN+rVV10": -0.78, "RPBE": -0.15}, {"member": "25%: a dangling bond on Si, backed by two Si and one Ge (a centre of the Pb family), with Si₀.₇₅Ge₀.₂₅", "HSE06": -0.36, "HISS": -0.4, "r²SCAN": -0.6, "r²SCAN+rVV10": -0.79, "RPBE": -0.16}], "agreement": {"margin": 0.05, "all methods": {"on_each_member's_sign": {"agree": 2, "disagree": 0}, "on_each_pair's_order": {"agree": 0, "disagree": 0, "too_close_to_tell": 1}}, "HISS against HSE06": {"on_each_member's_sign": {"agree": 2, "disagree": 0}, "on_each_pair's_order": {"agree": 0, "disagree": 0, "too_close_to_tell": 1}, "mean_difference": -0.04, "mean_absolute_difference_as_percent_of_the_mean_size": 11.1, "mean_absolute_difference_in_changes_between_members_as_percent_of_their_mean_size": null}, "r²SCAN against HSE06": {"on_each_member's_sign": {"agree": 2, "disagree": 0}, "on_each_pair's_order": {"agree": 0, "disagree": 0, "too_close_to_tell": 1}, "mean_difference": -0.235, "mean_absolute_difference_as_percent_of_the_mean_size": 65.3, "mean_absolute_difference_in_changes_between_members_as_percent_of_their_mean_size": null}, "r²SCAN+rVV10 against HSE06": {"on_each_member's_sign": {"agree": 2, "disagree": 0}, "on_each_pair's_order": {"agree": 0, "disagree": 0, "too_close_to_tell": 1}, "mean_difference": -0.425, "mean_absolute_difference_as_percent_of_the_mean_size": 118.1, "mean_absolute_difference_in_changes_between_members_as_percent_of_their_mean_size": null}, "RPBE against HSE06": {"on_each_member's_sign": {"agree": 2, "disagree": 0}, "on_each_pair's_order": {"agree": 0, "disagree": 0, "too_close_to_tell": 1}, "mean_difference": 0.205, "mean_absolute_difference_as_percent_of_the_mean_size": 56.9, "mean_absolute_difference_in_changes_between_members_as_percent_of_their_mean_size": null}}}]}